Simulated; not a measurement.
{"formula": "AgNi2F6", "space_group": "P4_2/mnm", "property": "electric field gradients and quadrupole couplings", "method": {"name": "r²SCAN+U (U = 2.4 eV on Ni)", "program": "our DFT code", "known_error": "In our tests on 74 crystals, none a known magnet or with a U, 83 quadrupole couplings lay typically 10% from the measured ones, but small ones can be far off, and in four salts with nearly degenerate d orbitals Fe's Mössbauer splittings were mostly 1.6 to 3 times too large."}, "notes": ["The gradients are for atoms at rest. Vzz is the tensor's principal value of largest size. A coupling is the size of eQVzz/h, for the isotope's tabulated quadrupole moment Q (Stone, IAEA, INDC(NDS)-0833, 2021). A site's number counts its element's sites in the structure's order.", "The gradient at Ni is less sure than the known error says. In our repeats of gradients over 0.3 × 10²¹ V/m² that passed our other checks, our DFT code's and VASP's sizes differed by over a quarter at 17 of 48 sites of Ni and 12 of 44 of Ir, against 4% of all others.", "The gradients are those of the magnetic state, whose order, uneven filling of the orbitals or slight distortion can give a site a gradient or an asymmetry that the structure's symmetry forbids. Where it makes a site's atoms differ, the largest is given. An NQR line leaves out the hyperfine field of that order, which would split it.", "The remaining notes are on the crystal's structure and ground state.", "r²SCAN+U can choose the wrong magnetic order, or give one to a crystal that really has none."], "caution": "Some of these results are doubtful; see the notes after them.", "values": {"sites": {"Ag": {"Vzz_1e21_V_per_m2": 25.8, "asymmetry": 0.23}, "Ni": {"Vzz_1e21_V_per_m2": -3.45, "asymmetry": 0.18, "Vzz_axis": "at right angles to c (towards a neighbouring F)", "isotope": "61Ni", "quadrupole_coupling_size_MHz": 13.5, "highest_NQR_line_MHz": 6.8}, "F1": {"Vzz_1e21_V_per_m2": -10.7, "asymmetry": 0.83}, "F2": {"Vzz_1e21_V_per_m2": -9.68, "asymmetry": 0.75}}}, "structure": {"cell": {"a": 4.727, "c": 9.803}, "sites": [["Ag", "2a", 0, 0, 0], ["Ni", "4e", 0, 0, 0.3311], ["F", "4f", 0.3137, 0.3137, 0], ["F", "8j", 0.2942, 0.2942, 0.3168]], "relaxed_in": "r²SCAN+U (U = 2.4 eV on Ni)", "starting_structure": "a calculated one from the Alexandria database"}, "ground_state": {"method": "r²SCAN+U", "program": "our DFT code", "energy_above_hull_meV_per_atom": 43, "magnetic_order": "antiferromagnetic"}, "notes_on_the_results": {"notes": ["By Löwdin's projections, Ni's d orbitals hold 8.17 electrons, and dxy + dx²−y² − (dxz + dyz)/2 − dz² is −0.02, with z along the axis of Vzz. These counts move charge from anions to cations, so they compare only between sites with like neighbours, and to about 0.03 electron. A positive imbalance makes Vzz more positive, but uneven p orbitals, which aren't counted, often outweigh it.", "Where the asymmetry is near 1, Vzz's sign and axis say little.", "The remaining notes are on the crystal's structure and ground state.", "The electrons with a U may settle in several states, and this is the lowest that a search found in this cell.", "The crystal has moments on Ag, which has no U, and in our tests on such compounds the gap in r²SCAN+U was typically a third of HSE06's."]}, "run_times": {"this_property": ["Our DFT code, r²SCAN+U single point with electric field gradients (18 atoms, 192 k-points, spin-polarised): 30 s on 16 vCPUs (AMD EPYC).", "Our DFT code, r²SCAN+U single point (18 atoms, 192 k-points, spin-polarised): 33 s on 16 vCPUs (AMD EPYC).", "Together these used 17 vCPU-minutes."]}}